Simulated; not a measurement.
{"formula": "CsTm2Cu3Se5", "space_group": "Cmcm", "property": "Bader charges", "method": {"name": "r²SCAN, with Bader's analysis of the density", "program": "our DFT code", "known_error": "In our tests on ten compounds of lanthanides with 4f in the core, our DFT code's charge on the lanthanide was 0.03 to 0.08 e higher than VASP's, and no other element's differed by more."}, "notes": ["Sites are numbered by element in the order of the structure's list, and are given only where an element's atoms differ by 0.05 e or more.", "A Bader charge is not an oxidation state: in a salt it's usually smaller, and in an alloy it also counts how the atoms share the space.", "Our own script averages the atoms' charges, and gives any maximum of the density on a bond between two like atoms of a non-metal or metalloid to those atoms.", "The remaining notes are on the crystal's structure and ground state.", "Tm is calculated as trivalent, with its 4f electrons held in the core, so their moment and levels are left out. Its PAW file is pslibrary's, regenerated with an added f projector that was set by agreement with VASP.", "Tm's empty 4f level may really lie below the conduction band, and narrow the gap.", "r²SCAN puts Cu's and Ag's filled d levels too high, so such a compound's gap is typically 0.6 to 1.1 eV too narrow, and can close."], "structure": {"cell": {"a": 4.079, "b": 14.572, "c": 17.192}, "sites": [["Cs", "4c", 0, 0.0609, 0.25], ["Tm", "8f", 0, 0.1933, 0.5921], ["Cu", "4c", 0, 0.3446, 0.25], ["Cu", "8f", 0, 0.4186, 0.5322], ["Se", "4c", 0, 0.7626, 0.25], ["Se", "8f", 0, 0.169, 0.0688], ["Se", "8f", 0, 0.4366, 0.1122]], "relaxed_in": "r²SCAN", "starting_structure": "a measured one from the Crystallography Open Database"}, "values": {"mean_charges_e": {"Cs": 0.78, "Tm": 1.88, "Cu": 0.37, "Se": -1.13}, "charges_of_unlike_sites_e": {"Cu1": 0.33, "Cu2": 0.38, "Se1": -1.08, "Se2": -1.18, "Se3": -1.1}, "mean_basin_volumes_Å3": {"Cs": 33.1, "Tm": 14.9, "Cu": 15.0, "Se": 29.5}}, "ground_state": {"method": "r²SCAN", "program": "our DFT code", "energy_above_hull_meV_per_atom": 8, "magnetic_order_without_4f_moments": "none"}, "run_times": {"this_property": ["Our DFT code, r²SCAN single point with Bader charges (22 atoms, 96 k-points): 37 s on 16 vCPUs (AMD EPYC)."]}}